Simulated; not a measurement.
{"formula": "NH4Fe(HCO2)Cl2", "space_group": "C2/c", "property": "electronic permittivity and Born charges", "method": {"name": "HSE06 perturbation theory, with the ions held, on the structure from r²SCAN+U+rVV10 (U = 2.5 eV on Fe), in its magnetic order", "program": "dft", "known_error": "In our tests of HSE06 on 15 magnetic insulators, beside four in which it gave no value or didn't finish, the electronic permittivity was typically 6% from the measured one, and no crystal's mean error was much over 10%, except in two compounds of Eu, whose values were 20 and 51% too high, but no tested crystal was molecular or hydrogen-bonded or was made of layers or chains."}, "notes": ["The indices and the reflectance, at normal incidence, hold well below the gap and above the vibrations, and the polarisability is by Clausius and Mossotti's relation. A single permittivity is a mean over directions, and the single index and the reflectance follow from the mean electronic permittivity. The principal indices are listed lowest first, and the birefringence is their spread.", "Tensors have x along a and y in the plane of a and b, and a Born tensor is that of the atom at its site's listed position, with a row for each direction of the field. An element's sites are numbered in the structure's order.", "The structure's stability wasn't tested in HSE06.", "The remaining notes are on the crystal's structure and ground state.", "In our tests on oxides, the gap in r²SCAN with a U missed measured ones by 0.5 eV on average, and was about as often too wide as too narrow.", "r²SCAN+U+rVV10 can choose the wrong magnetic order, or give one to a crystal that really has none."], "caution": "The crystal's structure or ground state is in some doubt; see the notes after the results.", "structure": {"cell": {"a": 7.842, "b": 11.04, "c": 6.912, "beta": 108.2}, "sites": [["N", "4e", 0, 0.3291, 0.25], ["H", "4e", 0, 0.6693, 0.25], ["H", "8f", 0.0182, 0.2757, 0.3779], ["H", "8f", 0.1089, 0.3843, 0.2675], ["Fe", "4a", 0, 0, 0], ["C", "4e", 0, 0.7686, 0.25], ["O", "8f", 0.0071, 0.1799, 0.59], ["Cl", "8f", 0.2326, 0.0466, 0.3324]], "relaxed_in": "r²SCAN+U+rVV10 (U = 2.5 eV on Fe)", "starting_structure": "a measured one from the Crystallography Open Database"}, "values": {"electronic_permittivity": 2.68, "refractive_index": 1.64, "principal_refractive_indices": [1.582, 1.598, 1.729], "birefringence": 0.147, "reflectance_below_the_gap": 0.058, "electronic_polarisability_Å3_per_formula_unit": 12.2, "electronic_permittivity_tensor": [[2.58, 0, -0.18], [0, 2.55, 0], [-0.18, 0, 2.92]], "born_charges_e": [{"site": "N", "mean": -0.75, "tensor": [[-0.57, 0, 0.13], [0, -0.77, 0], [0.14, 0, -0.9]]}, {"site": "H1", "mean": 0.07, "tensor": [[0.26, 0, -0.01], [0, -0.08, 0], [0.03, 0, 0.02]]}, {"site": "H2", "mean": 0.58, "tensor": [[0.29, 0.14, -0.17], [0.12, 0.61, -0.35], [-0.17, -0.36, 0.84]]}, {"site": "H3", "mean": 0.47, "tensor": [[0.57, 0.31, 0.01], [0.27, 0.48, -0.01], [-0.02, -0.02, 0.37]]}, {"site": "Fe", "mean": 2.15, "tensor": [[1.9, 0.12, -0.21], [0, 2.04, -0.09], [-0.21, -0.42, 2.5]]}, {"site": "C", "mean": 1.64, "tensor": [[0.66, 0, -1.06], [0, 1.3, 0], [-1.0, 0, 2.96]]}, {"site": "O", "mean": -1.53, "tensor": [[-0.8, 0.29, 0.66], [0.04, -1.53, -0.22], [0.65, -0.74, -2.27]]}, {"site": "Cl", "mean": -1.08, "tensor": [[-1.19, -0.03, 0.07], [-0.1, -0.8, -0.09], [0.07, -0.09, -1.24]]}]}, "ground_state": {"method": "r²SCAN+U+rVV10", "program": "dft", "energy_above_hull_meV_per_atom": 47, "magnetic_order": "ferromagnetic", "kind_of_order_is_decided_in_this_method": false}, "notes_on_the_results": {"notes": ["The remaining notes are on the crystal's structure and ground state.", "The magnetic order is undecided, since the lowest states are too close to rank with confidence."]}, "run_times": {"this_property": ["HSE06 single point (24 atoms, 12 k-points, spin-polarised): 2.2 min on 16 vCPUs (AMD EPYC).", "HSE06 DFPT permittivity and Born charges with their ground state (24 atoms, 12 k-points, further k-points of its own for the field's response, spin-polarised): 3.6 min on 16 vCPUs (AMD EPYC).", "Together these used 93 vCPU-minutes."]}}